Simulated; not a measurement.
{"formula": "Ba2ZnSnN", "space_group": "P2_1/m", "property": "Bader charges", "method": {"name": "r²SCAN+rVV10, with Bader's analysis of the density", "program": "our DFT code", "known_error": "In our tests on over 100 crystals, our DFT code's and VASP's mean charges of an element differed by 0.01 e in the median, and by about 0.3 e at most, in perchlorates, where our DFT code's match a calculation with all the electrons."}, "notes": ["A Bader charge is not an oxidation state: in a salt it's usually smaller, and in an alloy it also counts how the atoms share the space.", "Our own script averages the atoms' charges, and gives any maximum of the density on a bond between two like atoms of a non-metal or metalloid to those atoms.", "Electrons between the atoms, as in an electride, count as an atom's unless the density has a maximum there.", "The values leave out spin–orbit coupling."], "caution": "The crystal's structure or ground state is in some doubt; see the notes after the results.", "values": {"mean_charges_e": {"Ba": 1.3, "Zn": 0.09, "Sn": -1.01, "N": -1.68}, "mean_basin_volumes_Å3": {"Ba": 29.1, "Zn": 20.9, "Sn": 46.3, "N": 18.6}}, "structure": {"cell": {"a": 7.638, "b": 4.091, "c": 9.766, "beta": 109.29}, "sites": [["Ba", "2e", 0.1848, 0.25, 0.3666], ["Ba", "2e", 0.1973, 0.25, 0.9684], ["Zn", "2e", 0.5643, 0.25, 0.7626], ["Sn", "2e", 0.6733, 0.25, 0.3015], ["N", "2e", 0.8285, 0.25, 0.8342]], "relaxed_in": "r²SCAN+rVV10", "starting_structure": "a calculated one from the Alexandria database"}, "ground_state": {"method": "r²SCAN+rVV10", "program": "our DFT code", "energy_above_hull_meV_per_atom": 41, "magnetic_order": "ferromagnetic", "kind_of_order_is_decided_in_this_method": false}, "notes_on_the_results": {"notes": ["The remaining notes are on the crystal's structure and ground state.", "The magnetic order is undecided, since a rougher run with opposed spins, which are slight within the atomic spheres, ended near or below parallel spins and wasn't followed up. DFT often gives a metal weak moments that the real one lacks, so this one's may not be real."]}, "run_times": {"this_property": ["Our DFT code, r²SCAN+rVV10 single point with Bader charges (10 atoms, 320 k-points, spin-polarised): 59 s on 16 vCPUs (AMD EPYC)."]}}